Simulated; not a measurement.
{"formula": "Y2IrAg", "space_group": "P4/mmm", "property": "Mössbauer parameters", "of": {"nucleus": "193Ir"}, "method": {"name": "r²SCAN", "program": "our DFT code", "known_error": "In our tests its isomer shifts missed 7 measured ones by 0.12 mm/s on average, of a range of 2.5, but none was in an alloy."}, "notes": ["The parameters are for atoms at rest. They are calculated with harder PAW data than usual. Velocities are for the γ ray of 73 keV. The splitting has the sign of eQVzz, for the ground level's tabulated quadrupole moment Q of +751 mb (Stone, IAEA, INDC(NDS)-0833, 2021).", "The isomer shift is against Ir metal, from the density at the nucleus by a straight line that is fitted to the measured shifts of 7 sites. So few sites make the known error itself unsure, and five of them are complex ions, which we calculated in salts of our own choice. We have compared this nucleus's splitting with measurement in only one oxide, where they agreed.", "Spin–orbit coupling is left out, which can move the gradients at and beside Ir. In our tests it moved some heavy elements' by next to nothing, and Bi's in Bi₂Se₃ by over half.", "In our repeats, our DFT code's and VASP's largest splittings of this nucleus differed by over a quarter in 8 of 34 crystals."], "caution": "Some of these results are doubtful; see the notes after them.", "structure": {"cell": {"a": 3.484, "c": 7.214}, "sites": [["Y", "2g", 0, 0, 0.2289], ["Ir", "1c", 0.5, 0.5, 0], ["Ag", "1d", 0.5, 0.5, 0.5]], "relaxed_in": "r²SCAN", "starting_structure": "a calculated one from the Open Quantum Materials Database"}, "values": {"sites": {"Ir": {"isomer_shift_mm_per_s": 1.73}}}, "ground_state": {"method": "r²SCAN", "program": "our DFT code", "energy_above_hull_meV_per_atom": 22, "magnetic_order": "none"}, "notes_on_the_results": {"notes": ["At Ir, a coarser mesh of k-points changes the quadrupole splitting by 0.05 mm/s.", "So its gradient, in 10²¹ V/m², isn't given as a value: Vzz = +0.51 along c and η = 0.", "By Löwdin's projections, Ir's d orbitals hold 8.16 electrons, and dxy + dx²−y² − (dxz + dyz)/2 − dz² is −0.01, with z along the axis of Vzz. These counts move charge from anions to cations, so they compare only between sites with like neighbours, and to about 0.03 electron. A positive imbalance makes Vzz more positive, but uneven p orbitals, which aren't counted, often outweigh it.", "The remaining notes are on the crystal's structure and ground state.", "Another structure of this formula, one from the Materials Project in space group Fm-3m, lies 7 meV per atom below the crystal."]}, "run_times": {"this_property": ["Our DFT code, r²SCAN single point with electric field gradients (4 atoms, 11,264 k-points, 800 eV cutoff): 45 s on 16 vCPUs (AMD EPYC).", "Our DFT code, r²SCAN single point with electric field gradients (4 atoms, 4,536 k-points, 800 eV cutoff): 53 s on 4 vCPUs (AMD EPYC).", "Our DFT code, r²SCAN single point (4 atoms, 2,352 k-points): 19 s on 4 vCPUs (AMD EPYC).", "Together these used 17 vCPU-minutes."]}}